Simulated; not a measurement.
{"formula": "Sc2InSn", "space_group": "P4/mmm", "property": "Mössbauer parameters", "of": {"nucleus": "119Sn"}, "method": {"name": "r²SCAN", "program": "dft", "known_error": "In our tests its isomer shifts missed 27 measured ones by 0.12 mm/s on average, and its splittings were typically a quarter off, and too large for tin(II)."}, "notes": ["The parameters are for atoms at rest. Velocities are for the γ ray of 23.87 keV. The splitting has the sign of eQVzz, for the excited level's tabulated quadrupole moment Q of −132 mb (Stone, IAEA, INDC(NDS)-0833, 2021).", "The hyperfine field rests on the calculated magnetic order, leaves out its orbital and dipolar parts, and isn't given as a value. At Sb in Pd₂MnSb it was 15% too large (Phys. Rev. C 13, OSTI 7362589).", "The isomer shift is against CaSnO₃ or SnO₂, from the density at the nucleus by a straight line that is fitted to the measured shifts of 27 sites. How well it ranks similar crystals hasn't been tested.", "Spin–orbit coupling is left out, which can move the gradients at and beside In and Sn. In our tests it moved some heavy elements' by next to nothing, and Bi's in Bi₂Se₃ by over half.", "The gradients are those of the magnetic state, whose order, uneven filling of the orbitals or slight distortion can give a site a gradient or an asymmetry that the structure's symmetry forbids.", "The remaining notes are on the crystal's structure and ground state.", "r²SCAN can give a metal moments that are too large, or that the real one lacks, and can choose the wrong order."], "caution": "The crystal's structure or ground state is in some doubt; see the notes after the results.", "values": {"sites": {"Sn": {"isomer_shift_mm_per_s": 1.84, "quadrupole_splitting_mm_per_s": 1.39, "Vzz_1e21_V_per_m2": -16.7, "asymmetry": 0, "Vzz_axis": "along c", "contact_hyperfine_field_T": null}}}, "structure": {"cell": {"a": 4.527, "c": 4.368}, "sites": [["Sc", "2e", 0, 0.5, 0.5], ["In", "1a", 0, 0, 0], ["Sn", "1c", 0.5, 0.5, 0]], "relaxed_in": "r²SCAN", "starting_structure": "a calculated one from the Alexandria database"}, "ground_state": {"method": "r²SCAN", "program": "dft", "energy_above_hull_meV_per_atom": 61, "magnetic_order": "antiferromagnetic", "kind_of_order_is_decided_in_this_method": false}, "notes_on_the_results": {"notes": ["At Sn the calculation gives a contact hyperfine field of zero.", "By Löwdin's projections, Sn's valence shell holds 1.37 s and 3.09 p electrons, of which the p orbital along the axis of Vzz holds 1.21 electrons, and the two across it 0.94 each on average. These counts move charge from anions to cations, so they compare only between sites with like neighbours, and to about 0.03 electron. In our tests such counts followed large changes of a gradient, but not always those of about 10%. In a few test crystals an s electron was worth about +3.6 mm/s of shift, and a p electron −0.4.", "The remaining notes are on the crystal's structure and ground state.", "The magnetic order is undecided, since the lowest states are too close to rank with confidence."]}, "run_times": {"this_property": ["r²SCAN single point with electric field gradients, 2 runs (8 atoms, spin-polarised): 21 s (980 k-points) and 29 s (2,250 k-points) on 16 vCPUs (AMD EPYC).", "r²SCAN single point (8 atoms, 1,210 k-points, spin-polarised): 20 s on 16 vCPUs (AMD EPYC).", "Together these used 19 vCPU-minutes."]}}